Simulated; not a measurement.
{"formula": "Fe2Al13", "space_group": "P-1", "property": "magnetic ground state among collinear orders", "method": {"name": "r²SCAN", "program": "dft", "known_error": "On metals of V to Ni other than oxides and halides in our tests, it told rightly whether a magnet has a net moment or is an antiferromagnet in 82 of 96, made strong magnets' net moments 14% too large on average, and gave moments to 13 of 22 that have no magnetic order. Its competing phases and elements may have used one too. Put on one zero, their energies agreed within 0.13 meV per atom in nine of ten, but about one magnetic run in fifty ended in another state."}, "notes": ["The moments are spins alone, and a site's is that within a sphere whose radius is about 0.4 of its atom's shortest bond.", "r²SCAN puts the magnetic metals Cr, Fe and Co too low in energy beside many of their compounds, so one that has been made can seem unstable, most of all where that element is among its competing phases.", "r²SCAN can give a metal moments that are too large, or that the real one lacks, and can choose the wrong order."], "caution": "Some of these results are doubtful; see the notes after them.", "values": {"magnetic_order": "antiferromagnetic", "kind_of_order_is_decided_in_this_method": true, "net_moment_μB_per_formula_unit": 0.0, "site_moments_μB": {"Fe": [2.06, -2.06]}, "list_of_orders": [{"order": "the ground state's order (spins opposed in none of the Fe–Fe pairs at 3.11 Å, all at 4.57 Å and none at 7.29 Å)", "energy_meV_per_magnetic_atom": -9.8}, {"order": "parallel spins", "energy_meV_per_magnetic_atom": 0}, {"order": "spins opposed in all of the Fe–Fe pairs at 3.11 Å, none at 4.57 Å and all at 7.29 Å", "energy_meV_per_magnetic_atom": 2.1}, {"order": "spins opposed in none of the Fe–Fe pairs at 3.11 Å, all at 4.57 Å and all at 7.29 Å", "energy_meV_per_magnetic_atom": 5.0}]}, "structure": {"cell": {"a": 4.748, "b": 6.188, "c": 8.288, "alpha": 72.24, "beta": 74.53, "gamma": 83.44}, "sites": [["Fe", "2i", 0.1377, 0.7765, 0.4666], ["Al", "1a", 0, 0, 0], ["Al", "2i", 0.0504, 0.4066, 0.7252], ["Al", "2i", 0.2028, 0.1816, 0.2287], ["Al", "2i", 0.2646, 0.6052, 0.9319], ["Al", "2i", 0.3078, 0.0064, 0.6497], ["Al", "2i", 0.4073, 0.3993, 0.4066], ["Al", "2i", 0.4744, 0.7989, 0.1433]], "relaxed_in": "r²SCAN", "starting_structure": "a calculated one from the Alexandria database"}, "ground_state": {"method": "r²SCAN", "program": "dft", "energy_above_hull_meV_per_atom": 80}, "notes_on_the_results": {"notes": ["By their coarse meshes of k-points, the list's energies can be several meV off.", "Spins are parallel out to 3.63 Å, and opposed in all of the Fe–Fe pairs at 4.59 Å and in all at 4.75 Å. The spins form (1 0 −1) layers 1.2 to 2.3 Å apart, two up and two down.", "This is the lowest state found from 22 collinear starts. The list's distances and energies, per Fe, are from rougher runs with fewer k-points, on the structure relaxed from parallel spins. With the two compared states relaxed and with the full k-points, this state lies 20 meV per Fe below parallel spins. The list leaves out further states, from +8.3 up."]}}